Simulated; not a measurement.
{"formula": "C6H4KNO3", "space_group": "P2_1/c", "property": "spin–orbit splittings at the band edges", "method": {"name": "r²SCAN with spin–orbit coupling", "program": "dft", "known_error": "In our tests on 11 semiconductors with no atom heavier than tellurium, r²SCAN's split-off energies were typically 5% under the measured ones (in Carrier and Wei, arXiv:cond-mat/0403409), while its gaps are usually too narrow, and its spin splittings have had only one test against measurement (Sakano et al., arXiv:1205.3005)."}, "notes": ["The bands, and so the gap, were made self-consistent with spin–orbit coupling, with no atom moved.", "The crystal has an inversion, which with time reversal keeps every level twofold, so no band's spins are split.", "Coordinates of k are in the reciprocal axes of the conventional cell.", "The remaining notes are on the crystal's structure and ground state.", "The gap in r²SCAN+rVV10 is typically 20 to 30% too narrow, by our tests."], "structure": {"cell": {"a": 3.586, "b": 23.703, "c": 8.037, "beta": 110.19}, "sites": [["K", "4e", 0.1628, 0.0257, 0.2072], ["C", "4e", 0.0826, 0.7121, 0.7157], ["C", "4e", 0.1115, 0.6729, 0.8447], ["C", "4e", 0.0842, 0.1205, 0.6986], ["C", "4e", 0.1382, 0.1989, 0.9619], ["C", "4e", 0.3042, 0.1046, 0.8808], ["C", "4e", 0.3211, 0.1478, 0.008], ["O", "4e", 0.1675, 0.5961, 0.0963], ["O", "4e", 0.2827, 0.0424, 0.5811], ["O", "4e", 0.4631, 0.0567, 0.9311], ["N", "4e", 0.0649, 0.0847, 0.5569], ["H", "4e", 0.2263, 0.7528, 0.7496], ["H", "4e", 0.1614, 0.23, 0.0639], ["H", "4e", 0.2768, 0.6816, 0.9829], ["H", "4e", 0.4932, 0.1384, 0.1451]], "relaxed_in": "r²SCAN+rVV10", "starting_structure": "a measured one from the Crystallography Open Database"}, "values": {"r²SCAN_gap_without_the_coupling_eV": 1.93, "r²SCAN_gap_with_the_coupling_eV": 1.93, "valence_top_at": "near k = (0.22, 0, −0.22)", "conduction_bottom_at": "near k = (0.5, 0, −0.33)", "valence_spin_splitting_meV": 0, "valence_spin_splitting_coefficient_α_eV_Å": 0, "conduction_spin_splitting_meV": 0, "conduction_spin_splitting_coefficient_α_eV_Å": 0}, "ground_state": {"method": "r²SCAN+rVV10", "program": "dft", "energy_above_hull_meV_per_atom": 417, "magnetic_order": "none"}, "notes_on_the_results": {"notes": ["Without the coupling, neither edge is a threefold level that lies clear of the other bands, so no split-off energy is given."]}, "run_times": {"this_property": ["r²SCAN single point, 2 runs (60 atoms): 11 s (21 k-points) and 22 s (64 k-points) on 16 vCPUs (AMD EPYC).", "r²SCAN single point with band energies, 2 runs (60 atoms, 21 k-points): 15 s (bands at 33 k-points) and 36 s (bands at 84 k-points) on 16 vCPUs (AMD EPYC).", "r²SCAN+SOC single point with band energies (60 atoms, 21 k-points, with a search for the band edges over many further k-points): 34 s on 16 vCPUs (AMD EPYC).", "Together these used 31 vCPU-minutes."]}}